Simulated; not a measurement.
{"formula": "Mg4Ag2Ga5", "space_group": "P2/m", "property": "relaxed structure and formation energy", "method": {"name": "r²SCAN", "program": "dft", "known_error": "On alloys and other crystals with few anions or none in our tests, it missed measured formation enthalpies by 0.05 eV per atom and volumes by 1.5% on average. Its competing phases and elements may have used any of our builds. Put on one zero, their energies agreed within 0.13 meV per atom in nine of ten, but about one magnetic run in fifty ended in another state."}, "notes": ["A learned potential took the relaxation's first steps, and DFT finished it. No distortion of lower symmetry was looked for, except any that an order of spins or orbitals brings, so the crystal may be unstable against one.", "The hull is built from a list of measured and predicted phases of these elements, in the same method. Most of those were relaxed by a learned potential and then loosely by DFT, which in a few left the potential's cell as it was.", "In our tests the cohesive energies of 22 transition metals missed by 0.4 eV per atom on average, and a compound carries its elements' errors in proportion.", "The states at the Fermi level are averaged over about 0.1 eV.", "A label such as Mg1 counts that element's sites, in the structure's order.", "The formation energy is relative to hcp Mg, fcc Ag and α-Ga.", "Our list of phases has no other structure of this formula, so none was compared."], "structure": {"cell": {"a": 7.041, "b": 3.061, "c": 9.317, "beta": 94.35}, "sites": [["Mg", "2m", 0.2203, 0, 0.5557], ["Mg", "2m", 0.328, 0, 0.1071], ["Ag", "2n", 0.4354, 0.5, 0.357], ["Ga", "1b", 0, 0.5, 0], ["Ga", "2n", 0.0572, 0.5, 0.2942], ["Ga", "2n", 0.3071, 0.5, 0.8393]], "relaxed_in": "r²SCAN", "before_relaxation": {"source": "a calculated one from the Alexandria database", "space_group": "P2/m", "cell": {"a": 7.301, "b": 3.045, "c": 9.339, "beta": 92.99}, "sites": [["Mg", "2m", 0.2256, 0, 0.5613], ["Mg", "2m", 0.3273, 0, 0.1069], ["Ag", "2n", 0.4293, 0.5, 0.3572], ["Ga", "1b", 0, 0.5, 0], ["Ga", "2n", 0.055, 0.5, 0.2965], ["Ga", "2n", 0.3124, 0.5, 0.8405]]}}, "values": {"formation_energy_eV_per_atom": -0.117, "energy_above_hull_meV_per_atom": 47, "cohesive_energy_eV_per_atom": 2.55, "band_gap_eV": 0.0, "states_at_fermi_level_per_eV_per_atom": 0.32, "unenhanced_sommerfeld_coefficient_mJ_per_K2_per_mol_of_atoms": 0.74, "density_g_per_cm3": 5.49, "volume_Å3_per_atom": 18.2, "magnetic_order": "none", "dimensions_of_bonding": 3, "is_polar": false, "nearest_neighbours_Å": {"Ag–Ga": 2.67, "Ga–Ga": 2.72, "Mg–Ag": 2.84}, "neighbours": {"Mg1": "4 Ag (2 at 2.91 and 2 at 2.93 Å), 6 Ga (2 at 2.92, 2 at 3.03 and 2 at 3.07 Å) and 3 Mg (2 at 3.06 and 1 at 3.20 Å)", "Mg2": "2 Ag at 2.84 Å, 8 Ga at 2.88 to 3.09 Å and 3 Mg (2 at 3.06 and 1 at 3.25 Å)", "Ag": "2 Ga at 2.67 and 2.68 Å, 3 Ag (1 at 2.75 and 2 at 3.06 Å) and 6 Mg (2 at 2.84, 2 at 2.91 and 2 at 2.93 Å)", "Ga1": "6 Ga (2 at 2.72, 2 at 2.74 and 2 at 3.06 Å) and 4 Mg at 2.88 Å", "Ga2": "1 Ag at 2.68 Å, 4 Ga (1 at 2.74, 1 at 2.76 and 2 at 3.06 Å) and 6 Mg (2 at 2.92, 2 at 3.03 and 2 at 3.09 Å)", "Ga3": "1 Ag at 2.67 Å, 4 Ga (1 at 2.72, 1 at 2.76 and 2 at 3.06 Å) and 6 Mg (2 at 2.92, 2 at 3.00 and 2 at 3.07 Å)"}, "lowest_mixture_of_other_formulas": [{"formula": "Mg2Ga5", "space_group": "I4/mmm", "share_of_atoms": 0.636, "formation_energy_eV_per_atom": -0.137, "structure_is_from": "the Materials Project"}, {"formula": "MgAg", "space_group": "Pm-3m", "share_of_atoms": 0.364, "formation_energy_eV_per_atom": -0.211, "structure_is_from": "the Materials Project"}], "energy_above_that_mixture_meV_per_atom": 47}, "notes_on_the_results": {"notes": ["The relaxed crystal is itself among the listed phases, one from Alexandria.", "No moments survive from a start with parallel spins."]}, "run_times": {"relaxation_and_ground_state": ["The learned potential PET-MAD, first guess at the structure, which DFT may not use (11 atoms): 12 s on 4 vCPUs (AMD EPYC).", "r²SCAN single point, 4 runs (11 atoms): from 9 s (48 k-points, spin-polarised) to 50 s (160 k-points, spin-polarised, light settings) on 4 vCPUs, summing to 88 s.", "r²SCAN relaxation (11 atoms, 192 k-points, 6 steps): 4 s on one H100 GPU.", "r²SCAN relaxation (11 atoms, 440 k-points, 8 steps): 25 s on 16 vCPUs (AMD EPYC).", "r²SCAN single point with band energies (11 atoms, 216 k-points, bands at 324 k-points): 3 s on one H100 GPU.", "Together these used 13 vCPU-minutes and 7 s of an H100."]}}